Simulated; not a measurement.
{"formula": "SrGe(AsO4)2", "space_group": "C2/m", "property": "relaxed structure and formation energy", "method": {"name": "r²SCAN", "program": "dft", "known_error": "On oxides and halides in our tests, it missed measured formation enthalpies by 0.07 eV per atom and volumes by 1% on average. Its competing phases and elements may have used any of our builds. Put on one zero, their energies agreed within 0.13 meV per atom in nine of ten, but about one magnetic run in fifty ended in another state."}, "notes": ["A learned potential took the relaxation's first steps, and DFT finished it. No distortion of lower symmetry was looked for, except any that an order of spins or orbitals brings, so the crystal may be unstable against one.", "The hull is built from a list of measured and predicted phases of these elements, in the same method. Most of those were relaxed by a learned potential and then loosely by DFT, which in a few left the potential's cell as it was.", "A label such as O1 counts that element's sites, in the structure's order.", "Our list of phases has no other structure of this formula, so none was compared.", "The gap in r²SCAN is typically 20 to 30% too narrow, by our tests."], "values": {"formation_energy_eV_per_atom": -1.877, "energy_above_hull_meV_per_atom": 28, "cohesive_energy_eV_per_atom": 4.72, "band_gap_eV": 3.74, "gap_is_direct": false, "least_direct_gap_eV": 3.86, "density_g_per_cm3": 4.62, "volume_Å3_per_atom": 13.13, "magnetic_order": "none", "dimensions_of_bonding": 3, "is_polar": false, "nearest_neighbours_Å": {"As–O": 1.65, "Ge–O": 1.84, "Sr–O": 2.57}, "neighbours": {"Sr": "10 O (2 at 2.57, 4 at 2.64 and 4 at 3.13 Å)", "Ge": "6 O (2 at 1.84 and 4 at 1.90 Å) [GeO₆ octahedron, angles 85 to 95°]", "As": "4 O (1 at 1.65, 1 at 1.68 and 2 at 1.71 Å) [AsO₄ tetrahedron, angles 106 to 121°]", "O1": "1 As at 1.68 Å and 1 Ge at 1.84 Å (As–O–Ge 132°)", "O2": "1 As at 1.65 Å and 3 Sr (1 at 2.57 and 2 at 3.13 Å)", "O3": "1 As at 1.71 Å, 1 Ge at 1.90 Å (As–O–Ge 130°) and 1 Sr at 2.64 Å"}, "shortest_distances_of_other_pairs_Å": {"Sr–Ge": 3.71}, "lowest_mixture_of_other_formulas": [{"formula": "SrAs2O6", "space_group": "P6_3/mcm", "share_of_atoms": 0.75, "formation_energy_eV_per_atom": -1.934, "structure_is_from": "the Materials Project"}, {"formula": "GeO2", "space_group": "P4_2/mnm", "share_of_atoms": 0.25, "formation_energy_eV_per_atom": -1.818, "structure_is_from": "the Materials Project"}], "energy_above_that_mixture_meV_per_atom": 28}, "structure": {"cell": {"a": 7.983, "b": 5.335, "c": 7.415, "beta": 93.96}, "sites": [["Sr", "2a", 0, 0, 0], ["Ge", "2c", 0, 0, 0.5], ["As", "4i", 0.3691, 0, 0.7053], ["O", "4i", 0.2308, 0, 0.5237], ["O", "4i", 0.3062, 0, 0.913], ["O", "8j", 0.006, 0.2411, 0.3112]], "relaxed_in": "r²SCAN", "before_relaxation": {"source": "a calculated one, made by putting other elements into a structure from the Materials Project or the Crystallography Open Database and relaxing it with the learned potential PET-OMat", "space_group": "C2/m", "cell": {"a": 8.147, "b": 5.424, "c": 7.524, "beta": 93.11}, "sites": [["Sr", "2a", 0, 0, 0], ["Ge", "2c", 0, 0, 0.5], ["As", "4i", 0.3652, 0, 0.7056], ["O", "4i", 0.2293, 0, 0.5233], ["O", "4i", 0.3017, 0, 0.9148], ["O", "8j", 0.0092, 0.24, 0.3098]]}}, "notes_on_the_results": {"notes": ["Through its 10 O, Sr shares edges with 6 Sr, 2 Ge and 4 As, and corners with 2 As. Through its 6 O, Ge shares edges with 2 Sr, and corners with 6 As. Through its 4 O, As shares edges with 2 Sr, and corners with 1 Sr and 3 Ge.", "The formation energy is relative to fcc Sr (ferromagnetic in r²SCAN, unlike the real metal; the moments lower that metal by about 8 meV per Sr atom), diamond Ge, black As (not its usual form) and O₂ molecules.", "No moments survive from a start with parallel spins.", "The band gap is indirect, from the zone-boundary point k = (1, 0, 0) to Γ. The least direct gap lies at Γ. Here k is in the reciprocal axes of the conventional cell."]}, "run_times": {"relaxation_and_ground_state": ["The learned potential PET-MAD, first guess at the structure, which DFT may not use (12 atoms): 10 s on 4 vCPUs (AMD EPYC).", "r²SCAN single point, 2 runs (12 atoms): 13 s (63 k-points, spin-polarised) and 17 s (256 k-points) on 4 vCPUs (AMD EPYC).", "r²SCAN relaxation (12 atoms, 63 k-points, 6 steps): 12 s on 4 vCPUs (AMD EPYC).", "r²SCAN single point with band energies (12 atoms, 63 k-points, bands at 125 k-points): 7 s on 16 vCPUs (AMD EPYC).", "r²SCAN single point with band energies (12 atoms, 63 k-points, bands at 20 k-points): 8 s on 4 vCPUs (AMD EPYC).", "Together these used 5.9 vCPU-minutes."]}}